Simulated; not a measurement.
{"formula": "RbBrF2", "space_group": "P6_3/mmc", "property": "band gap", "method": {"name": "HSE06, without phonons or spin–orbit coupling, but for the values that name the coupling", "program": "dft"}, "notes": ["The change that spin–orbit coupling makes to the gap is from HSE06 made self-consistent with it."], "structure": {"cell": {"a": 4.61, "c": 11.743}, "sites": [["Rb", "2a", 0, 0, 0], ["Br", "2c", "1/3", "2/3", 0.25], ["F", "4f", "1/3", "2/3", 0.0817]], "relaxed_in": "r²SCAN", "starting_structure": "a calculated one from the Alexandria database"}, "values": {"band_gap_eV": 4.6, "gap_type": "direct", "valence_top_at": "Γ", "conduction_bottom_at": "Γ", "least_direct_gap_eV": 4.6, "band_gap_with_spin_orbit_eV": 4.45, "least_direct_gap_with_spin_orbit_eV": 4.45}, "ground_state": {"method": "r²SCAN", "program": "dft", "energy_above_hull_meV_per_atom": 0, "band_gap_eV": 3.41, "magnetic_order": "none"}, "notes_on_the_results": {"on_the_method": {"known_error": "In our tests on ten ionic halides to which it gave 4 to 6 eV, HSE06 was 1.1 to 2.6 eV narrower than the measured band gap."}}, "run_times": {"this_property": ["HSE06 single point with band energies (8 atoms, 32 k-points, bands at 2 k-points): 10 s on 16 vCPUs (Intel Xeon).", "r²SCAN+SOC single point with band energies (8 atoms, 50 k-points, with a search for the band edges over many further k-points): 5 s on 16 vCPUs (Intel Xeon).", "HSE06+SOC single point (8 atoms, 32 k-points): 44 s on 16 vCPUs (Intel Xeon).", "Together these used 16 vCPU-minutes."]}}